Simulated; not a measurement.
{"formula": "FeRh6Pt", "space_group": "P-6m2", "property": "Bader charges", "method": {"name": "r²SCAN, with Bader's analysis of the density", "program": "our DFT code", "known_error": "In our tests on over 100 crystals, our DFT code's and VASP's mean charges of an element differed by 0.01 e in the median, and by about 0.3 e at most, in perchlorates, where our DFT code's match a calculation with all the electrons."}, "notes": ["A Bader charge is not an oxidation state: in a salt it's usually smaller, and in an alloy it also counts how the atoms share the space.", "Our own script averages the atoms' charges, and gives any maximum of the density on a bond between two like atoms of a non-metal or metalloid to those atoms.", "Electrons between the atoms, as in an electride, count as an atom's unless the density has a maximum there.", "The values leave out spin–orbit coupling.", "The remaining notes are on the crystal's structure and ground state.", "r²SCAN puts the magnetic metals Cr, Fe and Co too low in energy beside many of their compounds, so one that has been made can seem unstable, most of all where that element is among its competing phases.", "r²SCAN can give a metal moments that are too large, or that the real one lacks, and can choose the wrong order."], "caution": "The crystal's structure or ground state is in some doubt; see the notes after the results.", "values": {"mean_charges_e": {"Fe": 0.81, "Rh": -0.08, "Pt": -0.32}, "mean_basin_volumes_Å3": {"Fe": 10.1, "Rh": 14.2, "Pt": 15.5}}, "structure": {"cell": {"a": 5.401, "c": 4.387}, "sites": [["Fe", "1a", 0, 0, 0], ["Rh", "3j", 0.4999, 0.5001, 0], ["Rh", "3k", 0.8325, 0.1675, 0.5], ["Pt", "1d", "1/3", "2/3", 0.5]], "relaxed_in": "r²SCAN", "starting_structure": "a calculated one from the Alexandria database"}, "ground_state": {"method": "r²SCAN", "program": "our DFT code", "energy_above_hull_meV_per_atom": 61, "magnetic_order": "antiferromagnetic", "kind_of_order_is_decided_in_this_method": false}, "notes_on_the_results": {"notes": ["The remaining notes are on the crystal's structure and ground state.", "The magnetic order is undecided, since the lowest states are too close to rank with confidence."]}, "run_times": {"this_property": ["Our DFT code, r²SCAN single point with Bader charges (16 atoms, 600 k-points, spin-polarised): 3.4 min on 16 vCPUs (Intel Xeon)."]}}